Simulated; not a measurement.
{"formula": "Ba2CaMg3F12", "space_group": "R-3m", "property": "phonon spectrum", "method": {"name": "harmonic phonons by finite displacements in r²SCAN", "program": "Our DFT code for the forces and phonopy 4.13 for the interpolation, with our own scripts for the force constants and sums", "known_error": "In our tests of r²SCAN, 11 of 136 crystals with a measured structure had an imaginary mode, and in 7 crystals whose lowest mode was at 20i to 73i cm⁻¹, VASP's lay within 9 cm⁻¹ of it."}, "notes": ["The force constants are from frozen waves at 4 distinct wavevectors, on a superlattice that is at least 13 Å across.", "The LO–TO splitting is from Born charges and ε∞ found by perturbation theory in our DFT code with r²SCAN.", "The optical frequencies at Γ are without the shift of the longitudinal modes.", "The zone's boundary is listed only where a wave doubles the cell.", "The dispersion's lines are in the reciprocal axes of the conventional cell, and run from Γ up to the wave that doubles the primitive cell. A point with * is interpolated, which is least sure for the lowest branches, and can make a real mode imaginary. At ζ = 0 the longitudinal modes have their shift for that direction.", "A negative frequency is an imaginary one.", "Wavevectors q are in the reciprocal axes of the conventional cell.", "The remaining notes are on the crystal's structure and ground state.", "The gap of a halide in r²SCAN is typically 25 to 35% too narrow, by our tests."], "caution": "Some of these results are doubtful; see the notes after them.", "structure": {"cell": {"a": 7.183, "c": 16.701}, "sites": [["Ba", "6c", 0, 0, 0.3885], ["Ca", "3a", 0, 0, 0], ["Mg", "9d", 0.5, 0, 0.5], ["F", "18h", 0.1334, 0.8666, 0.1444], ["F", "18h", 0.1486, 0.8514, 0.7146]], "relaxed_in": "r²SCAN", "starting_structure": "a calculated one from the Alexandria database"}, "values": {"has_imaginary_modes": true, "most_imaginary_frequency_cm-1": -94, "most_imaginary_at": "q = (0, 1/2, 1)", "highest_frequency_cm-1": 609, "optical_frequencies_at_gamma_cm-1": [-63, 11, 11, 52, 52, 62, 62, 106, 116, 116, 116, 126, 155, 158, 158, 164, 164, 174, 195, 195, 204, 217, 217, 221, 221, 236, 236, 265, 265, 277, 283, 295, 324, 324, 327, 347, 350, 350, 408, 414, 414, 424, 430, 483, 491, 491, 531, 531, 556, 556, 589], "highest_longitudinal_frequency_at_gamma_cm-1": 608, "frequencies_at_zone_boundary_cm-1": {"q = (0, 1/2, 1)": [-94, -67, 11, 24, 53, 59, 68, 76, 82, 87, 104, 105, 117, 139, 150, 151, 151, 155, 165, 171, 176, 185, 188, 202, 218, 228, 235, 241, 258, 260, 262, 266, 281, 306, 308, 319, 324, 343, 355, 372, 376, 390, 395, 397, 406, 440, 452, 481, 497, 520, 561, 573, 582, 602], "q = (1/2, 0, 1/2)": [-87, -67, -46, 44, 55, 61, 70, 82, 84, 87, 99, 99, 108, 122, 141, 150, 153, 158, 170, 174, 176, 198, 211, 216, 218, 220, 225, 230, 241, 250, 265, 278, 286, 288, 304, 321, 322, 349, 363, 369, 384, 386, 396, 397, 415, 422, 442, 480, 511, 522, 569, 573, 579, 606], "q = (0, 0, 3/2)": [-55, -55, 34, 51, 51, 60, 60, 61, 75, 87, 87, 124, 124, 135, 139, 139, 142, 166, 179, 179, 187, 187, 203, 203, 207, 210, 216, 216, 240, 240, 273, 275, 289, 289, 317, 320, 320, 325, 344, 344, 351, 407, 407, 425, 451, 454, 487, 487, 525, 531, 531, 556, 556, 589]}, "dispersion_cm-1": {"(ζ, 0, 0)": {"ζ = 0": [-63, 0, 0, 0, 11, 52, 52, 62, 62, 88, 106, 116, 116, 126, 130, 155, 158, 159, 164, 164, 174, 195, 201, 204, 217, 217, 221, 225, 236, 265, 265, 273, 277, 283, 295, 324, 327, 347, 350, 350, 355, 408, 414, 424, 425, 430, 483, 491, 506, 531, 531, 556, 589, 608], "ζ = 3/4*": [-72, -51, -37, 32, 49, 57, 59, 78, 88, 98, 101, 107, 112, 130, 139, 144, 148, 159, 170, 173, 182, 192, 193, 206, 213, 219, 229, 234, 238, 252, 268, 272, 286, 300, 310, 314, 333, 335, 338, 348, 361, 410, 411, 415, 419, 449, 461, 477, 511, 530, 559, 563, 583, 585], "ζ = 3/2": [-94, -67, 11, 24, 53, 59, 68, 76, 82, 87, 104, 105, 117, 139, 150, 151, 151, 155, 165, 171, 176, 185, 188, 202, 218, 228, 235, 241, 258, 260, 262, 266, 281, 306, 308, 319, 324, 343, 355, 372, 376, 390, 395, 397, 406, 440, 452, 481, 497, 520, 561, 573, 582, 602]}, "(ζ, ζ, 0)": {"ζ = 0": [-63, 0, 0, 0, 11, 52, 52, 62, 62, 88, 106, 116, 116, 126, 130, 155, 158, 159, 164, 164, 174, 195, 201, 204, 217, 217, 221, 225, 236, 265, 265, 273, 277, 283, 295, 324, 327, 347, 350, 350, 355, 408, 414, 424, 425, 430, 483, 491, 506, 531, 531, 556, 589, 608], "ζ = 1/3*": [-90, -69, 13, 37, 54, 62, 64, 69, 78, 81, 105, 112, 114, 122, 127, 149, 156, 159, 166, 179, 184, 197, 206, 211, 217, 223, 224, 240, 247, 252, 267, 281, 281, 290, 312, 312, 339, 347, 349, 363, 381, 385, 402, 408, 411, 429, 436, 471, 522, 525, 531, 589, 592, 596], "ζ = 1/2": [-94, -67, 11, 24, 53, 59, 68, 76, 82, 87, 104, 105, 117, 139, 150, 151, 151, 155, 165, 171, 176, 185, 188, 202, 218, 228, 235, 241, 258, 260, 262, 266, 281, 306, 308, 319, 324, 343, 355, 372, 376, 390, 395, 397, 406, 440, 452, 481, 497, 520, 561, 573, 582, 602]}, "(0, 0, ζ)": {"ζ = 0": [0, 0, 0, 11, 11, 44, 52, 52, 62, 62, 106, 116, 116, 126, 155, 158, 158, 164, 164, 173, 174, 195, 195, 217, 217, 221, 221, 227, 236, 236, 265, 265, 278, 283, 295, 324, 324, 327, 350, 350, 354, 408, 414, 414, 424, 480, 491, 491, 531, 531, 545, 556, 556, 589], "ζ = 3/4*": [-48, -48, 35, 35, 41, 64, 64, 71, 71, 76, 82, 105, 119, 119, 156, 158, 158, 168, 172, 172, 188, 188, 192, 195, 195, 223, 228, 228, 240, 240, 274, 275, 275, 279, 310, 323, 323, 323, 347, 347, 356, 411, 411, 418, 424, 476, 488, 488, 531, 531, 535, 556, 556, 589], "ζ = 3/2": [-55, -55, 34, 51, 51, 60, 60, 61, 75, 87, 87, 124, 124, 135, 139, 139, 142, 166, 179, 179, 187, 187, 203, 203, 207, 210, 216, 216, 240, 240, 273, 275, 289, 289, 317, 320, 320, 325, 344, 344, 351, 407, 407, 425, 451, 454, 487, 487, 525, 531, 531, 556, 556, 589]}}, "density_of_states": {"bin_width_cm-1": 40, "percent_of_modes": [2, 8, 8, 8, 10, 10, 8, 6, 7, 5, 7, 3, 3, 4, 5, 1], "percent_imaginary": 5.1}, "mean_frequency_cm-1": null, "zero_point_energy_meV_per_atom": null, "vibrational_entropy_J_per_K_mol_atoms": null, "isochoric_heat_capacity_J_per_K_mol_atoms": null}, "ground_state": {"method": "r²SCAN", "program": "our DFT code", "energy_above_hull_meV_per_atom": 88, "magnetic_order": "none"}, "notes_on_the_results": {"notes": ["There are imaginary modes at 4 of the 4 wavevectors that were calculated. The lowest calculated mode is 94i cm⁻¹ at q = (0, 1/2, 1). It has 88% of its kinetic energy on F. F moves furthest. So the crystal would distort at 0 K, unless zero-point motion prevents it. Heat can make such a structure stable, which harmonic phonons can't show.", "The sums over the modes don't count as values, since they need every mode to be real. With every imaginary mode, which is 5.1% of all, taken as a real one of the same size, the sums over the zone give a mean frequency of 259 cm⁻¹, a zero-point energy of 48.2 meV per atom, and at 298 K an entropy of 27.5 and a heat capacity of 21.3 J/(K·mol of atoms)."]}, "run_times": {"this_property": ["Our DFT code, r²SCAN single point, 17 runs (18 atoms, 4×4×4 k-mesh): 15 to 41 s each on 4 vCPUs (Intel Xeon), summing to 9.4 min.", "Our DFT code, r²SCAN single point, 40 runs (36 atoms, 32 k-points): 9 to 26 s each on 16 vCPUs, summing to 11 min.", "Our DFT code, r²SCAN DFPT permittivity and Born charges with their ground state (18 atoms, 50 k-points, further k-points of its own for the field's response): 14 s on 16 vCPUs (Intel Xeon).", "phonopy, phonon spectrum and thermal properties from given force constants (18 atoms): 3 s on 4 vCPUs (AMD EPYC).", "phonopy, phonon density of states from given force constants (18 atoms): 2 s on 4 vCPUs (AMD EPYC).", "phonopy, phonon dispersion from given force constants (18 atoms): 2 s on 4 vCPUs (AMD EPYC).", "Together these used 3.6 vCPU-hours."]}}